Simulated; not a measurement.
{"formula": "BaPdCr2O8", "space_group": "P-3", "property": "core-level binding energy in X-ray photoemission", "of": {"line": "Ba 3d5/2"}, "method": {"name": "HSE06 without the valence electrons' spin–orbit coupling, with a core electron taken out of one atom in a supercell of 36 atoms, and the valence electrons relaxed (ΔSCF)", "program": "dft", "known_error": "In our tests without moments, this calculation in HSE06 put 15 measured lines of elements past Ti too low by 0.4 to 2.8 eV, and in our runs it put the 3d lines of Ba and Cs about 5 eV below estimates that add r²SCAN's shift to the metal's measured line, so only differences between one element's crystals should be set against measurements."}, "notes": ["The spins were started in the crystal's ferromagnetic order.", "Counted from the valence band's top, an energy tells as much of that top as of the atom's charge, and a spectrum that is counted from the Fermi level would lie higher.", "The energies are the calculation's own, with no measured line to set their scale. In the supercell, the DFT code's search for a lower state of the electrons was off. Satellites, vibrations and surfaces are left out.", "The remaining notes are on the crystal's structure and ground state.", "r²SCAN can choose the wrong magnetic order, or give one to a crystal that really has none."], "caution": "The crystal's structure or ground state is in some doubt; see the notes after the results.", "values": {"binding_energy_from_the_valence_band_top_eV": 774.56, "counted_from": "the valence band's top"}, "structure": {"cell": {"a": 5.247, "c": 7.489}, "sites": [["Ba", "1a", 0, 0, 0], ["Pd", "1b", 0, 0, 0.5], ["Cr", "2d", "1/3", "2/3", 0.2526], ["O", "2d", "1/3", "2/3", 0.0343], ["O", "6g", 0.0697, 0.3399, 0.3181]], "relaxed_in": "r²SCAN", "starting_structure": "a calculated one from the Alexandria database"}, "ground_state": {"method": "r²SCAN", "program": "dft", "energy_above_hull_meV_per_atom": 40, "magnetic_order": "ferromagnetic", "kind_of_order_is_decided_in_this_method": false}, "notes_on_the_results": {"notes": ["The same calculation in plain r²SCAN gives 778.13 eV. Part of that difference is the core's own, and alike in all of the element's crystals.", "The hole leaves the supercell charged. The DFT code adds 0.49 eV for its periodic images, with the electrons' permittivity of 4.6 to 5.6 that it gives in PBEsol+U.", "The energies include +0.06 eV, by which a finer search of the k-points moves their zero in the ground state's own functional.", "The remaining notes are on the crystal's structure and ground state.", "The magnetic order is undecided, since the lowest states are too close to rank with confidence.", "The gap depends on the order: in r²SCAN and on the same k-points, another state, with opposed spins and no net moment, has a gap that is 0.06 eV wider.", "Without a U, the gap in r²SCAN of a compound with moments on an open d shell can be several times too narrow."]}, "run_times": {"this_property": ["HSE06 single point (12 atoms, 48 k-points, spin-polarised): 19 s on 16 vCPUs (AMD EPYC).", "PBEsol+U DFPT permittivity and Born charges with their ground state (12 atoms, 192 k-points, further k-points of its own for the field's response, spin-polarised): 32 s on 16 vCPUs (AMD EPYC).", "pydefect, image-charge correction: 2 s on 4 vCPUs (AMD EPYC).", "HSE06 ΔSCF core-level binding energy from a ground state and a core-hole run (36 atoms, 16 k-points, spin-polarised): 8.0 min on 16 vCPUs (AMD EPYC).", "r²SCAN single point (12 atoms, 48 k-points, spin-polarised): 10 s on 4 vCPUs (Intel Xeon).", "r²SCAN ΔSCF core-level binding energy from a ground state and a core-hole run (36 atoms, 16 k-points, spin-polarised): 29 s on 16 vCPUs (AMD EPYC).", "Together these used 2.5 vCPU-hours."]}}